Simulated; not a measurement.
{"formula": "BaLaCuS3", "space_group": "Pnma", "property": "Bader charges", "method": {"name": "r²SCAN, with Bader's analysis of the density", "program": "our DFT code", "known_error": "In our tests on over 100 crystals, our DFT code's and VASP's mean charges of an element differed by 0.01 e in the median, and by about 0.3 e at most, in perchlorates, where our DFT code's match a calculation with all the electrons."}, "notes": ["Sites are numbered by element in the order of the structure's list, and are given only where an element's atoms differ by 0.05 e or more.", "A Bader charge is not an oxidation state: in a salt it's usually smaller, and in an alloy it also counts how the atoms share the space.", "Our own script averages the atoms' charges, and gives any maximum of the density on a bond between two like atoms of a non-metal or metalloid to those atoms.", "The remaining notes are on the crystal's structure and ground state.", "r²SCAN puts Cu's and Ag's filled d levels too high, so such a compound's gap is typically 0.6 to 1.1 eV too narrow, and can close."], "values": {"mean_charges_e": {"Ba": 1.45, "La": 1.92, "Cu": 0.43, "S": -1.27}, "charges_of_unlike_sites_e": {"S1": -1.28, "S2": -1.23, "S3": -1.29}, "mean_basin_volumes_Å3": {"Ba": 25.4, "La": 21.1, "Cu": 13.6, "S": 27.5}}, "structure": {"cell": {"a": 11.367, "b": 4.243, "c": 11.833}, "sites": [["Ba", "4c", 0.1831, 0.25, 0.0087], ["La", "4c", 0.011, 0.25, 0.6814], ["Cu", "4c", 0.2533, 0.25, 0.2918], ["S", "4c", 0.1124, 0.25, 0.4402], ["S", "4c", 0.2747, 0.25, 0.7056], ["S", "4c", 0.4483, 0.25, 0.3498]], "relaxed_in": "r²SCAN", "starting_structure": "a calculated one from the Materials Project"}, "ground_state": {"method": "r²SCAN", "program": "our DFT code", "energy_above_hull_meV_per_atom": 0, "magnetic_order": "none"}, "run_times": {"this_property": ["Our DFT code, r²SCAN single point with Bader charges (24 atoms, 84 k-points): 15 s on 16 vCPUs (AMD EPYC)."]}}